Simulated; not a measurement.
{"step": "CH2CH(CH2)O* → CH2CH(CH)O* + H*", "face": "Pt(111)", "about": "Part of a network of reactions for the thermal atomic layer deposition of Pt on itself. The slab was cut from the crystal at rev-vdW-DF2's lattice (a = 3.954 Å), and is 6.8 Å thick, with its lowest 50% of atoms held. In rev-vdW-DF2's tests of this slab with Cl, CO and an adatom, a finer k-mesh than the energies' moved an energy of adsorption by up to 0.02 eV (1.5%), a wider cell (where the site was the same) by 0.03 eV (1.7%), and more held layers by 0.04 eV (2.7%), where the percentages are of those energies' mean size.", "method": "Plane-wave PAW DFT in our DFT code. rev-vdW-DF2 made the structures and vibrations, from starts that learned potentials proposed, and r²SCAN+rVV10, optB88-vdW and RPBE are single points on those structures. optB88-vdW is close kin to rev-vdW-DF2, so their agreement shows little, and RPBE has no dispersion, so it binds large fragments too weakly. A star marks what is adsorbed. Each fragment is alone in its cell on a clean face, where a film that grows is crowded and rough. Energies are electronic, with no zero-point energy unless they say so. The slab is Pt76, with its lowest 38 atoms held, in a cell of 1.29 nm² by 22.5 Å, with a dipole correction. Its k-mesh is 2×2 shifted for structures and 3×3 shifted for energies, which are extrapolated from a Gaussian smearing of 0.2 eV. Each energy had a search for lower electronic states. rev-vdW-DF2's also tested for a magnet, and the other methods have spin only where it found one. Wavenumbers are with the slab held still, so by the reduced mass the stretch of a bond to one of its atoms is too low, by up to about half where that atom is much the lighter. Reactants and products are each at their lowest found, and apart, from runs that aren't among those timed here. Atoms count as bonded within 1.22 times the sum of their covalent radii plus 0.1 Å, and hollows of different stacking aren't told apart.", "search": "The learned potential PET-MAD began 18 scans and 40 guesses with the bonds half made, and refined the lowest, which it also tried at 24 other places. Another learned potential climbed from 32 copies of the lowest tops. DFT tried 3 of the lowest paths, and a lower one may exist. Moves between sites and conformers are taken to be faster than the step. One calculator jumped between all these structures, which is the likely cause of any warning on its trajectory's energy.", "known_errors": ["Against 15 barriers of small molecules on Ru, Rh, Ir and NiAl, derived from measurements (three are those of functionals that match molecular beams, one of them RPBE), the mean absolute error was 0.41 eV (46% of the mean size) in rev-vdW-DF2, 0.50 (55%) in r²SCAN+rVV10, 0.35 (39%) in optB88-vdW and 0.16 (18%) in RPBE. On average rev-vdW-DF2 put the 7 from the gas 0.56 eV (77%) too low, the 5 splittings on the surface 0.29 eV (31%) too low and the 3 recombinations 0.28 eV (22%) too high. In rev-vdW-DF2, 29 differences between them of over 0.2 eV (0.87 on average) were 58% off, and 86% had the right sign. So rev-vdW-DF2 missed our pass mark (0.2 eV and 25%, with differences under 50% off and 85% right in sign). RPBE met it. Trends between faces are barely tested. No measured case had a halogen, a precursor or a large ligand, or was on Mo or a silicide.", "A random 162 steps were searched again on PET-MAD alone, about three times as hard and from another seed. In rev-vdW-DF2 its top was over 0.1 eV lower (about 14% of a typical barrier) in 24, and that much higher in 11. Only 10 of the lower ones were converged saddles that lead to the products, and those were at most 0.5 eV lower.", "As a test of the program alone, VASP made r²SCAN+rVV10 single points on the same structures for 1099 steps of smaller fragments without spin. Its barriers differed from our DFT code's by a mean 0.004 eV (0.6% of their mean size), and by at most 0.03."], "outcome": "The top is a saddle that was converged on DFT's forces, with a negative curvature along its mode. DFT relaxations from its two sides gave the structures before and after it. Those could stop at 0.05 eV/Å, so either may be a shelf and no true minimum.", "top_above_the_reactants_eV": {"rev-vdW-DF2": 1.06, "r²SCAN+rVV10": 1.0, "optB88-vdW": 1.16, "RPBE": 1.18, "range": "0.18 eV, 16% of their mean size (0.16 eV without RPBE)"}, "reaction_energy_eV": {"rev-vdW-DF2": 0.55, "r²SCAN+rVV10": 0.45, "optB88-vdW": 0.66, "RPBE": 0.68, "range": "0.23 eV, 39% of their mean size (0.21 eV without RPBE)", "signs": "agree"}, "rates": {"about": "By transition-state theory, at kT/h over the highest in free energy of the top and the two sides, with no tunnelling, diffusion or count of equivalent paths. Where two fragments meet, a constant is per site, and is to be multiplied by both coverages. The adsorbate's atoms vibrate harmonically on a rigid slab, with imaginary modes and those under 50 cm⁻¹ raised to that, which understates the entropy of what is loosely bound.", "°C": [200, 300, 400], "forward": {"rev-vdW-DF2_zero_point_change_to_the_top_eV": -0.15, "rev-vdW-DF2_prefactor_over_the_top_at_300_°C_per_s": "5.7e+12", "log10_rate_constant_per_s": {"rev-vdW-DF2": [3.0, 4.8, 6.0], "r²SCAN+rVV10": [3.6, 5.3, 6.5], "optB88-vdW": [2.0, 3.9, 5.3], "RPBE": [1.7, 3.7, 5.1], "range": [1.9, 1.6, 1.4], "range_without_RPBE": [1.6, 1.4, 1.2]}}, "backward": {"rev-vdW-DF2_zero_point_change_to_the_top_eV": 0.02, "rev-vdW-DF2_prefactor_over_the_top_at_300_°C_per_s": "1.0e+13", "log10_rate_constant_per_s": {"rev-vdW-DF2": [7.3, 8.3, 9.0], "r²SCAN+rVV10": [6.8, 7.9, 8.7], "optB88-vdW": [7.4, 8.4, 9.1], "RPBE": [7.3, 8.4, 9.1], "range": [0.6, 0.5, 0.4], "range_without_RPBE": [0.6, 0.5, 0.4]}}}, "in_rev-vdW-DF2": {"apart": {"CH2CH(CH2)O*": "C to 1 Pt (×2); O to 1 Pt", "CH2CH(CH)O*": "C to 2 Pt; C to 1 Pt; O to 1 Pt", "H*": "H to 3 Pt"}, "along_the_path": {"before": {"eV_against_the_top_on_the_structures_mesh": -1.06, "parting_C6–H8_Å": 1.1, "bonded": "C to 1 Pt (×2); O to 1 Pt"}, "top": {"eV_against_the_top_on_the_structures_mesh": 0.0, "parting_C6–H8_Å": 1.62, "bonded": "C to 1 Pt; C to 2 Pt; H to 1 Pt; O to 1 Pt"}, "after": {"eV_against_the_top_on_the_structures_mesh": -0.47, "parting_C6–H8_Å": 3.19, "bonded": "C to 1 Pt; C to 2 Pt; H to 2 Pt; O to 1 Pt"}}, "at_the_top": {"bonds_to_the_slab_Å": {"C1–Pt(s)": [2.1], "C6–Pt(s)": [2.02, 2.26], "H8–Pt(s)": [1.62], "O9–Pt(s)": [2.0]}, "own_bonds_Å": {"C1–H2": 1.1, "C1–H3": 1.1, "C1–C4": 1.55, "C4–H5": 1.11, "C4–C6": 1.55, "C6–H7": 1.1, "C4–O9": 1.4}, "bader_charge_e": -0.33, "bader_charges_e": {"C1": -0.07, "H2": 0.04, "H3": 0.03, "C4": 0.57, "H5": 0.03, "C6": -0.16, "H7": 0.06, "H8": 0.06, "O9": -0.89}, "work_function_eV": {"clean": 5.95, "with_it": 5.41}, "d_band_centre_of_the_bonded_atoms_when_clean_eV": -2.18, "largest_move_of_a_slab_atom_Å": 0.25, "wavenumbers_cm-1": "793i 152 164 212 370 410 432 480 533 552 691 732 821 892 949 985 1061 1095 1153 1204 1248 1370 1967 2811 2939 2978 3009", "structure_Å": "C1 0.00 0.00 2.18; H2 -0.52 -0.82 2.70; H3 -0.34 0.97 2.57; C4 1.52 -0.20 2.38; H5 1.72 -0.17 3.48; C6 2.36 0.90 1.70; H7 2.64 1.73 2.36; H8 3.85 0.27 1.84; O9 1.91 -1.48 1.97; Pt(s) -0.67 -0.17 0.21; Pt(s) 4.00 0.38 0.23; Pt(s) 1.48 1.60 0.01; Pt(s) 1.83 -1.53 -0.03"}}, "run_times": ["a search for a fragment's poses with the learned potential PET-MAD (85 atoms): 453 s on 16 vCPUs (Intel Xeon).", "a search for a step's saddles with the learned potential PET-MAD (85 atoms): 647 s on 16 vCPUs (Intel Xeon).", "rev-vdW-DF2 search for a saddle and its ends in our DFT code, with the learned potential PET-MAD choosing the steps (85 atoms): 1,178 s on 16 vCPUs (AMD EPYC).", "rev-vdW-DF2 relaxation of a slab in our DFT code (76 atoms): 85 s on 16 vCPUs (Intel Xeon).", "rev-vdW-DF2 single point on a slab in our DFT code, with a search for lower electronic states, 3 runs (76 to 85 atoms): 46 to 482 s each on 16 vCPUs (AMD EPYC, Intel Xeon).", "r²SCAN+rVV10 single point on a slab in our DFT code, with a search for lower electronic states, 2 runs (76 to 85 atoms): 208 to 349 s each on 16 vCPUs (AMD EPYC, Intel Xeon).", "optB88-vdW single point on a slab in our DFT code, with a search for lower electronic states, 2 runs (76 to 85 atoms): 71 to 111 s each on 16 vCPUs (AMD EPYC).", "RPBE single point on a slab in our DFT code, with a search for lower electronic states, 2 runs (76 to 85 atoms): 69 to 78 s each on 16 vCPUs (AMD EPYC, Intel Xeon).", "searches for saddles and their ends with a learned potential, and not DFT (85 atoms): 19 s on one shared H100.", "rev-vdW-DF2 force constants of an adsorbate by finite differences in our DFT code, 2 runs (85 atoms): 585 to 1,982 s each on 16 vCPUs (AMD EPYC, Intel Xeon)."]}